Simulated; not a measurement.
{"formula": "Mn2VS4", "space_group": "P-1", "property": "magnetic moments under pressure", "method": {"name": "r²SCAN, from cells of slightly less and more volume with the shape and atoms relaxed, at 0 K", "program": "dft", "known_error": "In our tests of r²SCAN on three strongly magnetic metals, the net moment's fall with pressure was within 12% of the measured one in two of them, but three times too small in YFe₂, and in 29 crystals whose d ln m/d ln V was 1 or more, another meta-GGA found no magnetic order in half, and typically differed by a factor of two in the rest."}, "notes": ["r²SCAN can give V, Cr or Mn moments that are too large, or that the real metal lacks, and may then make it far too soft. In one test, on ten metals in which a third or more of the atoms were of those elements and had at least 1 μB, three bulk moduli were 24 to 43% below the measured ones, and the rest within 18%.", "The remaining notes are on the crystal's structure and ground state.", "r²SCAN can give a metal moments that are too large, or that the real one lacks, and can choose the wrong order."], "caution": "The crystal's structure or ground state is in some doubt; see the notes after the results.", "values": {"log_moment_slope_with_log_volume": 0.44, "hydrostatic_bulk_modulus_GPa": 62.8}, "structure": {"cell": {"a": 3.601, "b": 6.065, "c": 6.435, "alpha": 63.72, "beta": 76.23, "gamma": 85.31}, "sites": [["Mn", "2i", 0.309, 0.2874, 0.4661], ["V", "1a", 0, 0, 0], ["S", "2i", 0.1071, 0.4435, 0.7527], ["S", "2i", 0.3919, 0.0386, 0.2544]], "relaxed_in": "r²SCAN", "starting_structure": "a calculated one from the Open Quantum Materials Database"}, "ground_state": {"method": "r²SCAN", "program": "dft", "energy_above_hull_meV_per_atom": 42, "magnetic_order": "antiferromagnetic"}, "notes_on_the_results": {"notes": ["With 2% less and more volume (steps of 0.02 in ln V), and the shape and atoms relaxed, in the same magnetic order, the pressure changes by +1.30 and −1.21 GPa, which is a bulk modulus of 62.8 GPa. Each 1% of volume changes a by 0.47%, b by 0.22% and c by 0.26%, and the angles too.", "The integral of the spin density's size, which is 1.55 μB per atom, changes by −0.90% when squeezed and by +0.86% when stretched, so d ln m/d ln V is 0.44.", "The remaining notes are on the crystal's structure and ground state.", "The crystal's relaxation began in space group C2/m with 7 atoms in the primitive cell, and didn't keep that symmetry.", "Against the structure on which the magnetic orders were first compared, the lowest one's relaxation strains the crystal by up to 6.4% and shifts atoms by up to 0.15 Å.", "The ground state's bands, in r²SCAN, touch or overlap only slightly, and that functional can close a real gap."]}, "run_times": {"this_property": ["r²SCAN relaxation in a fixed cell, 9 runs (14 atoms, 392 k-points, spin-polarised): from 41 s (3 steps) to 72 s (4 steps) on 16 vCPUs (AMD EPYC), summing to 7.8 min."]}}